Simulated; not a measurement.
{"formula": "C13H11N3O2Os", "space_group": "P-1", "property": "relaxed structure and formation energy", "method": {"name": "r²SCAN+rVV10", "program": "dft", "known_error": "On molecular and organic crystals with hydrogen in our tests, none with a Hubbard U, it put 14 formation energies 0.1 eV per atom below their measured enthalpies, and made volumes 5% too small, on average. Its competing phases and elements may have used any of our builds. Put on one zero, their energies agreed within 0.13 meV per atom in nine of ten, but about one magnetic run in fifty ended in another state."}, "notes": ["The values with spin–orbit coupling rest on a further run, with no atom moved. All the others leave it out.", "The hull is built from a list of measured and predicted phases of these elements, in the same method. Most of those were relaxed by a learned potential and then loosely by DFT, which in a few left the potential's cell as it was.", "In our tests the cohesive energies of 22 transition metals missed by 0.4 eV per atom on average, and a compound carries its elements' errors in proportion.", "The formation energy leaves out zero-point energy, which matters with so much hydrogen.", "The cohesive energy is relative to free atoms, and not to free molecules.", "An organic compound can lie far above the hull and still keep, since its bonds change only over high barriers.", "The groups are judged by their atoms' distances, and leave out bonds to metals.", "A label such as C1 counts that element's sites, in the structure's order.", "The formation energy is relative to hcp Os, graphite, O₂ molecules, N₂ molecules and H₂ molecules.", "Our list of phases has no other structure of this formula, so none was compared.", "In a crystal of molecules, the gap in r²SCAN+rVV10 was typically 35 to 45% narrower than by G₀W₀ in our tests."], "structure": {"cell": {"a": 7.921, "b": 9.068, "c": 9.683, "alpha": 115.24, "beta": 96.84, "gamma": 103.94}, "sites": [["Os", "2i", 0.1625, 0.3091, 0.1298], ["C", "2i", 0.087, 0.4707, 0.2795], ["C", "2i", 0.1257, 0.8931, 0.2578], ["C", "2i", 0.1325, 0.986, 0.1721], ["C", "2i", 0.1637, 0.9763, 0.4196], ["C", "2i", 0.1798, 0.437, 0.023], ["C", "2i", 0.2042, 0.1552, 0.4987], ["C", "2i", 0.2051, 0.24, 0.4106], ["C", "2i", 0.2139, 0.9578, 0.9349], ["C", "2i", 0.2732, 0.8405, 0.8167], ["C", "2i", 0.3824, 0.1794, 0.8946], ["C", "2i", 0.3867, 0.8955, 0.739], ["C", "2i", 0.4337, 0.4562, 0.2618], ["C", "2i", 0.443, 0.0702, 0.7788], ["O", "2i", 0.0502, 0.5773, 0.3781], ["O", "2i", 0.2027, 0.5199, 0.9585], ["N", "2i", 0.1057, 0.8957, 0.0117], ["N", "2i", 0.1691, 0.1597, 0.251], ["N", "2i", 0.2677, 0.1267, 0.97], ["H", "2i", 0.0991, 0.7557, 0.1922], ["H", "2i", 0.163, 0.9036, 0.484], ["H", "2i", 0.2316, 0.2271, 0.6257], ["H", "2i", 0.2329, 0.7083, 0.7947], ["H", "2i", 0.2341, 0.3782, 0.4671], ["H", "2i", 0.4342, 0.805, 0.6504], ["H", "2i", 0.4247, 0.3158, 0.9303], ["H", "2i", 0.4594, 0.5953, 0.3161], ["H", "2i", 0.4683, 0.4263, 0.3576], ["H", "2i", 0.4671, 0.8794, 0.278], ["H", "2i", 0.4716, 0.5727, 0.8116]], "relaxed_in": "r²SCAN+rVV10", "before_relaxation": {"source": "a measured one from the Crystallography Open Database", "space_group": "P-1", "cell": {"a": 8.021, "b": 9.246, "c": 9.855, "alpha": 115.25, "beta": 96.84, "gamma": 104.33}, "sites": [["Os", "2i", 0.1618, 0.3028, 0.1272], ["C", "2i", 0.0892, 0.4647, 0.2754], ["C", "2i", 0.1263, 0.8954, 0.2543], ["C", "2i", 0.1321, 0.9867, 0.1695], ["C", "2i", 0.1638, 0.9765, 0.4127], ["C", "2i", 0.1794, 0.431, 0.0238], ["C", "2i", 0.2042, 0.1528, 0.4907], ["C", "2i", 0.2056, 0.235, 0.4046], ["C", "2i", 0.2117, 0.9582, 0.935], ["C", "2i", 0.2702, 0.8436, 0.8198], ["C", "2i", 0.3797, 0.1761, 0.8953], ["C", "2i", 0.3819, 0.8981, 0.7436], ["C", "2i", 0.4313, 0.4526, 0.2573], ["C", "2i", 0.4381, 0.0705, 0.7839], ["O", "2i", 0.0538, 0.5711, 0.3709], ["O", "2i", 0.2012, 0.5155, 0.9637], ["N", "2i", 0.1033, 0.8967, 0.0118], ["N", "2i", 0.1688, 0.157, 0.2474], ["N", "2i", 0.2643, 0.124, 0.9701], ["H", "2i", 0.0958, 0.7756, 0.2001], ["H", "2i", 0.1626, 0.9146, 0.4688], ["H", "2i", 0.2298, 0.2132, 0.6007], ["H", "2i", 0.232, 0.7273, 0.7946], ["H", "2i", 0.2342, 0.3547, 0.4578], ["H", "2i", 0.4205, 0.8205, 0.6651], ["H", "2i", 0.4207, 0.2932, 0.9236], ["H", "2i", 0.4414, 0.5726, 0.3102], ["H", "2i", 0.4662, 0.4179, 0.3344], ["H", "2i", 0.4841, 0.8879, 0.2665], ["H", "2i", 0.4904, 0.564, 0.8131]]}}, "values": {"formation_energy_eV_per_atom": -0.123, "energy_above_hull_meV_per_atom": 217, "cohesive_energy_eV_per_atom": 5.28, "band_gap_eV": 2.29, "gap_is_direct": false, "least_direct_gap_eV": 2.35, "density_g_per_cm3": 2.43, "volume_Å3_per_atom": 9.85, "magnetic_order": "none", "formation_energy_with_spin_orbit_eV_per_atom": -0.121, "band_gap_with_spin_orbit_eV": 2.28, "least_direct_gap_with_spin_orbit_eV": 2.33, "covalent_groups_of_non_metals_per_formula_unit": {"CO": 2, "C10H8N3": 1, "CH3": 1}, "dimensions_of_bonding": 0, "is_polar": false, "nearest_neighbours_Å": {"C–H": 1.08, "C–O": 1.16, "C–N": 1.35, "Os–C": 1.85}, "neighbours": {"Os": "3 C (2 at 1.85 and 1 at 2.13 Å, the nearest two 89° apart) and 3 N (1 at 2.14, 1 at 2.15 and 1 at 2.25 Å) [OsC₃N₃ octahedron, uneven bonds, angles 83 to 100°]", "C1 and C5": "1 O at 1.16 Å and 1 Os at 1.85 Å (O–C–Os 176°)", "C2, C4, C6, C9, C11 and C13": "1 H at 1.08 Å and 2 C at 1.37 to 1.41 Å (C–C–C 118 to 121°)", "C3 and C8": "2 N at 1.36 to 1.37 Å and 1 C at 1.41 Å", "C7 and C10": "1 H at 1.08 Å, 1 N at 1.35 to 1.36 Å and 1 C at 1.37 Å (N–C–C 123 to 124°)", "C12": "3 H (2 at 1.09 and 1 at 1.10 Å) and 1 Os at 2.13 Å", "O1 and O2": "1 C at 1.16 Å", "N1, N2 and N3": "2 C at 1.35 to 1.37 Å (119 to 121° apart) and 1 Os at 2.14 to 2.25 Å", "H1, H2, H3, H4, H5, H6, H7, H8, H9, H10 and H11": "1 C at 1.08 to 1.10 Å"}, "lowest_mixture_of_other_formulas": [{"formula": "C", "share_of_atoms": 0.417}, {"formula": "NH3·H2O", "space_group": "Pbca", "share_of_atoms": 0.233, "formation_energy_eV_per_atom": -0.675}, {"formula": "NH4CH2O2N", "space_group": "Ibam", "share_of_atoms": 0.183, "formation_energy_eV_per_atom": -0.731, "structure_is_from": "the Materials Project"}, {"formula": "NH3", "space_group": "P2_13", "share_of_atoms": 0.133, "formation_energy_eV_per_atom": -0.365, "structure_is_from": "the Materials Project"}, {"formula": "Os", "share_of_atoms": 0.033}], "energy_above_that_mixture_meV_per_atom": 217}, "measured": ["Measured at 150 K: a = 8.021 Å, b = 9.246 Å, c = 9.855 Å, α = 115.25°, β = 96.84° and γ = 104.33° (Haukka et al., Organometallics, 2003; COD 4062309). The relaxed volume is 4.6% smaller. In the measured cell, the relaxed fractional coordinates put every atom but H within 0.09 Å of its measured place, and every H within 0.23 Å. A measured place of H is often rough, above all where it was found with X-rays, which hardly see H and put it too near the atom that it is bonded to."], "notes_on_the_results": {"notes": ["DFT reaches this structure both by itself and after a learned potential has taken the relaxation's first steps. No distortion of lower symmetry was looked for, except any that an order of spins or orbitals brings, so the crystal may be unstable against one.", "The strongest bonds, judged by their lengths, form separate Os₂C₂₆O₄N₆H₂₂ groups, and the shortest contact between those is H–H at 2.38 Å. Between atoms other than H it is C–O at 3.10 Å.", "No moments survive from a start with parallel spins.", "The band gap is indirect, from a point near k = (0.16, −0.43, 0.27) to a point near k = (0.3, 0.31, −0.25). The least direct gap lies at a point near k = (0.05, 0.36, −0.27). Here k is in the reciprocal axes of the conventional cell."]}, "run_times": {"relaxation_and_ground_state": ["The learned potential PET-MAD, first guess at the structure, which DFT may not use (60 atoms): 85 s on 4 vCPUs (AMD EPYC).", "r²SCAN+rVV10 single point, 3 runs (60 atoms): from 17 s (12 k-points) to 31 s (18 k-points, spin-polarised) on 16 vCPUs (Intel Xeon), summing to 71 s.", "r²SCAN+rVV10 relaxation, 4 runs (60 atoms): from 23 s (12 k-points, 9 steps) to 47 s (18 k-points, 20 steps) on 16 vCPUs, summing to 2.5 min.", "r²SCAN+rVV10 single point with band energies, 3 runs (60 atoms, 3×3×3 k-mesh): from 18 s (bands at 77 k-points) to 40 s (bands at 30 k-points) on 16 vCPUs, summing to 77 s.", "r²SCAN+rVV10+SOC single point with band energies (60 atoms, 12 k-points, bands at 15 k-points): 16 s on 16 vCPUs (AMD EPYC).", "Together these used 89 vCPU-minutes."]}}